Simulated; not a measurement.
{"material": "amorphous Hf₅₈Si₄₂ oxynitride with 6% N", "family": "amorphous high-κ oxides", "design": {"base": "Hf", "second": "Si", "second_percent": 42, "third": null, "third_percent": 0, "fourth": null, "fourth_percent": 0, "nitrogen": 6}, "nominal_atomic_percent": {"Hf": 19.72, "N": 3.96, "O": 62.05, "Si": 14.28}, "method": "One cell of this glass, which learned potentials quenched from the melt and DFT then relaxed. One cell's values scatter about the glass's. Springs kept the hot anions from pairing. So fast a quench leaves more disorder than a real glass has, and the composition may really crystallise or unmix. VASP then calculated the cells in r²SCAN+rVV10 at one k-point, without spin. A cell counts as relaxed if no force is over 0.15 eV/Å. A learned potential proposes how the ions follow a strain or a field, and directions in which it slides are pinned. That can leave one cell's modulus a fifth too high. The moduli are Voigt's averages, an upper bound. Neighbours are counted within 1.32 times the cation's usual distance to its three nearest anions, and their means are over the cations. The mean bond length averages each kind of bond's median. The formation energy is from the elements' crystals and molecules, whose runs had their own cutoff and k-meshes, with no correction. The electrons' responses are plain r²SCAN's. The spectrum is of independent electrons on a finer mesh, with the empty bands raised by HSE06's shift. Tauc's line is fitted where α is 30,000 to 200,000 per cm, and no gap is given where it ends well below the cells' lowest transitions. The index is at 633 nm, from ε∞ in a finite field, with that spectrum's dispersion.", "check_against_measurements": {"summary": "Against measurements on dense films and bulk glasses of oxides and oxynitrides, this method's mean error, and its root-mean-square error in a change, were: density 1% low and 5% (45 cases); Young's modulus 18% low and 21% (29 cases); index 1% high and 3% (34 cases); dielectric constant κ 3% low and 37% (76 cases); Tauc gap 13% low and 23% (31 cases, and 1 with no value). Over amorphous materials of all sorts, they were 1% high and 2% for 50 bond lengths, and 1% high and 13% for 53 coordination numbers. No formation energy or thermal conductivity was compared.", "properties": {"density": {"bar": "met", "least_change_taken_as_resolved": "12%"}, "Young's modulus": {"bar": "missed, with an error in a change of 21% (23% among films), against a bar of 11% and 64% for predicting no change", "least_change_taken_as_resolved": "26%"}, "refractive index": {"bar": "missed, with an error in a change of 4.1% among films, against a bar of 3.5% and 19% for predicting no change", "least_change_taken_as_resolved": "7%"}, "dielectric constant κ": {"bar": "missed, with an error in a change of 37% (45% among films), against a bar of 15% and 90% for predicting no change", "least_change_taken_as_resolved": "57%"}, "Tauc gap": {"bar": "missed, with an error in a change of 23%, against a bar of 9% and 39% for predicting no change", "least_change_taken_as_resolved": "26%"}, "mean bond length": {"bar": "missed, with an error in a change of 2.7% among films, against a bar of 2% and 22% for predicting no change", "least_change_taken_as_resolved": "4%"}, "mean coordination number": {"bar": "missed, with an error in a change of 13% (15% among films), against a bar of 10% and 69% for predicting no change", "least_change_taken_as_resolved": "17%"}}}, "atoms_in_the_cell": {"Hf": 19, "N": 4, "O": 60, "Si": 14}, "density_g_per_cm3": 6.019, "youngs_modulus_gpa": 114.117, "mean_coordination": 5.212, "mean_bond_length_angstrom": 1.956, "formation_energy_ev_per_atom": -3.236, "bulk_modulus_gpa": 79.53, "shear_modulus_gpa": 45.254, "failures": [], "structure_from_the_learned_potential": {"cubic_cell_side_angstrom": 11.031, "positions_angstrom": {"Hf": [[9.258, 4.549, 2.127], [6.944, 9.837, 7.508], [10.986, 6.05, 10.726], [1.394, 8.376, 5.253], [5.036, 0.638, 10.026], [1.336, 5.809, 2.512], [6.163, 8.933, 4.119], [10.66, 4.065, 4.85], [2.667, 1.722, 8.442], [4.442, 4.793, 7.281], [10.143, 2.806, 8.921], [2.665, 3.069, 4.998], [9.337, 9.262, 4.761], [10.807, 9.357, 1.285], [7.54, 5.857, 4.98], [7.234, 9.609, 0.281], [0.283, 0.934, 4.054], [8.413, 1.136, 2.989], [10.654, 6.521, 7.517]], "N": [[7.099, 0.826, 6.706], [6.098, 2.296, 10.798], [4.79, 1.138, 8.129], [8.9, 6.302, 0.714]], "O": [[10.337, 4.744, 9.115], [7.87, 7.876, 4.884], [2.331, 0.932, 4.296], [6.846, 1.985, 3.839], [0.302, 9.952, 4.583], [6.693, 10.506, 9.476], [4.439, 7.412, 0.863], [10.382, 0.046, 2.413], [5.283, 4.122, 8.873], [3.757, 5.07, 5.247], [9.185, 9.344, 0.344], [0.683, 2.43, 5.409], [1.594, 4.189, 3.782], [2.292, 0.525, 6.879], [0.252, 5.065, 6.424], [3.671, 2.553, 10.156], [3.001, 0.069, 9.902], [9.547, 1.904, 7.25], [5.571, 2.964, 6.027], [3.834, 5.606, 2.653], [7.729, 10.292, 3.754], [7.202, 7.909, 7.841], [10.095, 2.548, 3.251], [1.58, 7.679, 7.15], [5.807, 9.411, 5.979], [10.963, 4.575, 1.061], [2.725, 9.41, 0.958], [8.671, 4.254, 4.737], [4.865, 4.777, 0.329], [7.714, 0.58, 1.086], [8.894, 10.133, 6.757], [0.872, 2.105, 9.15], [7.548, 5.677, 9.241], [7.987, 6.035, 2.965], [0.69, 9.928, 10.622], [8.7, 6.021, 6.85], [7.13, 7.894, 10.415], [9.667, 7.2, 9.417], [4.575, 0.721, 5.508], [2.348, 5.674, 0.68], [5.566, 6.911, 4.319], [4.216, 2.792, 3.752], [6.271, 5.662, 6.747], [0.458, 7.386, 1.157], [1.8, 7.244, 3.753], [2.765, 8.571, 9.433], [6.006, 4.551, 4.032], [3.646, 6.369, 8.139], [9.412, 0.691, 4.932], [1.17, 6.47, 9.152], [2.995, 3.309, 7.066], [9.605, 8.269, 2.838], [4.598, 9.202, 2.905], [5.17, 10.007, 0.482], [7.122, 8.34, 2.005], [10.539, 5.513, 3.401], [8.85, 2.184, 10.258], [2.987, 9.536, 5.321], [10.454, 7.869, 5.878], [8.09, 2.965, 1.609]], "Si": [[7.379, 6.332, 7.768], [5.549, 1.396, 6.682], [4.994, 3.502, 10.332], [8.423, 7.358, 2.088], [2.404, 7.305, 8.509], [4.686, 5.604, 4.028], [8.261, 6.794, 10.22], [8.724, 0.776, 6.46], [3.914, 5.886, 1.002], [2.261, 9.762, 10.439], [7.657, 2.062, 0.296], [5.691, 2.943, 4.348], [4.245, 8.969, 1.368], [3.082, 0.079, 5.538]]}}, "structure_relaxed_by_dft": {"cubic_cell_side_angstrom": 10.982, "positions_angstrom": {"Hf": [[9.214, 4.511, 2.207], [6.896, 9.823, 7.492], [10.978, 5.988, 10.711], [1.396, 8.334, 5.224], [4.992, 0.631, 10.004], [1.329, 5.744, 2.525], [6.127, 8.911, 4.109], [10.627, 4.035, 4.875], [2.64, 1.707, 8.391], [4.438, 4.77, 7.237], [10.089, 2.789, 8.878], [2.673, 3.015, 4.998], [9.301, 9.226, 4.753], [10.771, 9.305, 1.297], [7.503, 5.844, 4.948], [7.192, 9.553, 0.283], [0.304, 0.931, 3.998], [8.392, 1.125, 2.968], [10.621, 6.522, 7.506]], "N": [[7.076, 0.844, 6.647], [6.066, 2.284, 10.768], [4.766, 1.056, 8.077], [8.873, 6.267, 0.723]], "O": [[10.291, 4.709, 9.142], [7.827, 7.854, 4.87], [2.342, 0.897, 4.216], [6.823, 1.986, 3.81], [0.32, 9.897, 4.508], [6.67, 10.476, 9.462], [4.367, 7.399, 0.872], [10.307, 0.066, 2.379], [5.303, 4.082, 8.81], [3.73, 5.047, 5.229], [9.133, 9.24, 0.374], [0.705, 2.381, 5.394], [1.576, 4.141, 3.803], [2.282, 0.546, 6.793], [0.263, 5.017, 6.46], [3.662, 2.537, 10.081], [2.954, 0.086, 9.852], [9.509, 1.964, 7.164], [5.52, 2.974, 5.988], [3.784, 5.565, 2.627], [7.688, 10.262, 3.754], [7.201, 7.893, 7.797], [10.066, 2.559, 3.245], [1.588, 7.652, 7.124], [5.759, 9.386, 5.966], [10.929, 4.548, 1.139], [2.654, 9.407, 0.97], [8.634, 4.236, 4.643], [4.829, 4.775, 0.301], [7.663, 0.551, 1.085], [8.862, 10.113, 6.746], [0.846, 2.049, 9.115], [7.533, 5.637, 9.19], [7.941, 6.027, 2.956], [0.63, 9.866, 10.532], [8.679, 5.989, 6.801], [7.09, 7.839, 10.365], [9.648, 7.166, 9.363], [4.56, 0.753, 5.438], [2.298, 5.633, 0.642], [5.52, 6.898, 4.291], [4.182, 2.795, 3.69], [6.245, 5.65, 6.706], [0.464, 7.356, 1.178], [1.824, 7.191, 3.746], [2.765, 8.537, 9.408], [5.973, 4.544, 3.994], [3.669, 6.346, 8.124], [9.398, 0.683, 4.899], [1.183, 6.428, 9.116], [2.987, 3.296, 7.06], [9.56, 8.244, 2.838], [4.55, 9.203, 2.907], [5.113, 9.96, 0.471], [7.073, 8.312, 2.011], [10.507, 5.519, 3.454], [8.802, 2.117, 10.184], [3.003, 9.47, 5.298], [10.417, 7.85, 5.864], [8.082, 2.937, 1.591]], "Si": [[7.361, 6.311, 7.728], [5.522, 1.396, 6.642], [4.984, 3.488, 10.274], [8.388, 7.336, 2.066], [2.414, 7.268, 8.479], [4.646, 5.587, 4.001], [8.247, 6.757, 10.177], [8.697, 0.794, 6.415], [3.862, 5.864, 0.979], [2.208, 9.73, 10.382], [7.626, 2.03, 0.295], [5.655, 2.934, 4.298], [4.176, 8.953, 1.378], [3.088, 0.064, 5.47]]}}, "run_times": ["melt and quench on the learned potential PET-MAD-S 1.6 (with VASP's single points, to correct its pressure), 6 runs (97 to 103 atoms): 8,288 to 8,745 s each on 4 vCPUs (AMD EPYC).", "r²SCAN+rVV10 relaxation in VASP, 6 runs (97 to 103 atoms): 255 to 642 s each on 16 vCPUs (AMD EPYC, Intel Xeon).", "r²SCAN response to a field in VASP, 4 runs (100 to 103 atoms): 965 to 2,135 s each on 16 vCPUs (AMD EPYC, Intel Xeon).", "r²SCAN+rVV10 force constants in VASP, 4 runs (100 to 103 atoms): 779 to 1,253 s each on 16 vCPUs (AMD EPYC).", "r²SCAN+rVV10 elastic constants in VASP, 6 runs (97 to 103 atoms): 756 to 2,100 s each on 16 vCPUs (AMD EPYC, Intel Xeon).", "HSE06 levels in VASP, 4 runs (100 to 103 atoms): 124 to 322 s each on 16 vCPUs (Intel Xeon).", "r²SCAN optical spectrum in VASP, 4 runs (100 to 103 atoms): 471 to 1,011 s each on 16 vCPUs (AMD EPYC, Intel Xeon)."]}